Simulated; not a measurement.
{"formula": "MoO3", "space_group": "Pc", "property": "second-order optical susceptibility", "method": {"name": "r²SCAN perturbation theory to third order, for the electrons at low frequency with the ions held, on the structure from r²SCAN+rVV10", "program": "The DFT code, with our own scripts for the figures over directions", "known_error": "In our tests on 17 crystals with gaps over 1.5 eV in r²SCAN, a main entry was typically 15% from the one measured with infrared light and at worst 3 times it, in NaNO₂, and small entries were far rougher."}, "notes": ["The response has local fields but no excitons, and keeps r²SCAN's own gap, which is about 2.7 eV on its k-mesh, though a mesh can miss the band edges.", "d is half of χ⁽²⁾, in Voigt's notation with x, y and z along a, b and c. Symmetry, and Kleinman's at low frequency, gives the entries that aren't listed, and all change sign in the inverted crystal.", "A powder's d is Kurtz and Perry's root mean square over orientations, which ignores phase matching. The largest d is a size, without its sign.", "The remaining notes are on the crystal's structure and ground state.", "The gap in r²SCAN+rVV10 is typically 20 to 30% too narrow, by our tests."], "caution": "The crystal's structure or ground state is in some doubt; see the notes after the results.", "structure": {"cell": {"a": 7.474, "b": 5.168, "c": 5.364, "beta": 90.73}, "sites": [["Mo", "2a", 0, 0.2684, 0], ["Mo", "2a", 0.4997, 0.2498, 0.0074], ["O", "2a", 0.0689, 0.452, 0.6666], ["O", "2a", -0.018, 0.0423, 0.2409], ["O", "2a", 0.2742, 0.1612, -0.0282], ["O", "2a", 0.5693, -0.0465, 0.7526], ["O", "2a", 0.4804, 0.548, 1.1624], ["O", "2a", 0.7732, 0.3379, 0.942]], "relaxed_in": "r²SCAN+rVV10", "starting_structure": "a calculated one from the Alexandria database"}, "values": {"powder_d_pm_per_V": 37.2, "largest_d_with_pump_and_harmonic_polarised_alike_pm_per_V": 49.1, "light_polarised_for_that_d": "at θ = 41° from z and φ = 95° from x", "d_pm_per_V": {"d11": 48.8, "d33": -40.6, "d32": -32.3, "d12": 4.02, "d31": -1.4, "d13": 1.37}, "refractive_indices_for_light_polarised": {"at θ = 39° from z and φ = 180° from x": 2.18, "along b": 2.404, "at θ = 51° from z and φ = 0° from x": 2.426}, "miller_ratio_pm_per_V": 0.415}, "measured": ["Measured on MoO3 (Pnma): refractive index 2.3."], "ground_state": {"method": "r²SCAN+rVV10", "program": "dft", "energy_above_hull_meV_per_atom": 17, "magnetic_order": "none"}, "notes_on_the_results": {"notes": ["Miller's ratio is the powder's d over the cube of the mean linear susceptibility. The run bounds its own numerical error at 0.02 pm/V in an entry of d.", "The remaining notes are on the crystal's structure and ground state.", "The crystal's relaxation moved far from the starting structure.", "The crystal's strongest bonds, judged by their lengths, formed layers before its relaxation, and now form a three-dimensional network.", "The crystal lies 17 meV per atom above another structure of this formula, in space group P2_1/c."]}, "run_times": {"this_property": ["r²SCAN DFPT Raman tensors and χ⁽²⁾ with their ground state (16 atoms, 75 k-points, further k-points of its own for the field's response): 1.7 min on 16 vCPUs (AMD EPYC)."]}}